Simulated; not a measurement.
{"formula": "Ti6Nb3Zn", "space_group": "P2_1/m", "property": "Bader charges", "method": {"name": "r²SCAN, with Bader's analysis of the density", "program": "our DFT code", "known_error": "In our tests on over 100 crystals, our DFT code's and VASP's mean charges of an element differed by 0.01 e in the median, and by about 0.3 e at most, in perchlorates, where our DFT code's match a calculation with all the electrons."}, "notes": ["Sites are numbered by element in the order of the structure's list, and are given only where an element's atoms differ by 0.05 e or more.", "A Bader charge is not an oxidation state: in a salt it's usually smaller, and in an alloy it also counts how the atoms share the space.", "Our own script averages the atoms' charges, and gives any maximum of the density on a bond between two like atoms of a non-metal or metalloid to those atoms.", "Electrons between the atoms, as in an electride, count as an atom's unless the density has a maximum there.", "The remaining notes are on the crystal's structure and ground state.", "r²SCAN can give a metal moments that are too large, or that the real one lacks, and can choose the wrong order."], "structure": {"cell": {"a": 7.882, "b": 4.636, "c": 9.912, "beta": 107.66}, "sites": [["Ti", "2e", 0.0444, 0.25, 0.4028], ["Ti", "2e", 0.2534, 0.25, 0.9975], ["Ti", "2e", 0.3441, 0.25, 0.3066], ["Ti", "2e", 0.4425, 0.25, 0.6103], ["Ti", "2e", 0.6457, 0.25, 0.1964], ["Ti", "2e", 0.8599, 0.25, 0.8055], ["Nb", "2e", 0.1538, 0.25, 0.7051], ["Nb", "2e", 0.7342, 0.25, 0.4997], ["Nb", "2e", 0.9525, 0.25, 0.103], ["Zn", "2e", 0.5585, 0.25, 0.8964]], "relaxed_in": "r²SCAN", "starting_structure": "a calculated one from the Alexandria database"}, "values": {"mean_charges_e": {"Ti": 0.69, "Nb": -0.98, "Zn": -1.22}, "charges_of_unlike_sites_e": {"Ti1": 0.73, "Ti2": 0.82, "Ti3": 0.51, "Ti4": 0.58, "Ti5": 0.83, "Ti6": 0.69, "Nb1": -0.82, "Nb2": -1.2, "Nb3": -0.91}, "mean_basin_volumes_Å3": {"Ti": 13.5, "Nb": 23.5, "Zn": 21.0}}, "ground_state": {"method": "r²SCAN", "program": "our DFT code", "energy_above_hull_meV_per_atom": 59, "magnetic_order": "antiferromagnetic"}, "run_times": {"this_property": ["Our DFT code, r²SCAN single point with Bader charges (40 atoms, 140 k-points, spin-polarised): 6.8 min on 16 vCPUs (AMD EPYC)."]}}